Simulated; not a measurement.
{"formula": "TaVAl", "space_group": "Imma", "property": "electric field gradients and quadrupole couplings", "method": {"name": "r²SCAN", "program": "dft", "known_error": "In our tests on 74 crystals, none a known magnet or with a U, 83 quadrupole couplings lay typically 10% from the measured ones, but small ones can be far off, and in four salts with nearly degenerate d orbitals Fe's Mössbauer splittings were mostly 1.6 to 3 times too large."}, "notes": ["The gradients are for atoms at rest. Vzz is the tensor's principal value of largest size. A coupling is the size of eQVzz/h, for the isotope's tabulated quadrupole moment Q (Stone, IAEA, INDC(NDS)-0833, 2021).", "Spin–orbit coupling is left out, which can move the gradients at and beside Ta. In our tests it moved some heavy elements' by next to nothing, and Bi's in Bi₂Se₃ by over half.", "The gradients are those of the magnetic state, whose order, uneven filling of the orbitals or slight distortion can give a site a gradient or an asymmetry that the structure's symmetry forbids. Where it makes a site's atoms differ, the largest is given. An NQR line leaves out the hyperfine field of that order, which would split it."], "caution": "Some of these results are doubtful; see the notes after them.", "values": {"sites": {"Ta": {"Vzz_1e21_V_per_m2": -6.82, "asymmetry": 0.0, "isotope": "181Ta", "quadrupole_coupling_size_MHz": 523, "highest_NQR_line_MHz": 112}, "V": {"Vzz_1e21_V_per_m2": 1.61, "asymmetry": 0.29, "isotope": "51V", "quadrupole_coupling_size_MHz": 2.02, "highest_NQR_line_MHz": 0.429}, "Al": {"Vzz_1e21_V_per_m2": -2.77, "asymmetry": 0.91, "Vzz_axis": "at 54° to its shortest bond (to Al)", "isotope": "27Al", "quadrupole_coupling_size_MHz": 9.83, "highest_NQR_line_MHz": 2.64}}}, "structure": {"cell": {"a": 4.975, "b": 5.081, "c": 7.325}, "sites": [["Ta", "4e", 0, 0.25, 0.6268], ["V", "4c", 0.25, 0.25, 0.25], ["Al", "4a", 0, 0, 0]], "relaxed_in": "r²SCAN", "starting_structure": "a calculated one from the Alexandria database"}, "ground_state": {"method": "r²SCAN", "program": "dft", "energy_above_hull_meV_per_atom": 70, "magnetic_order": "antiferromagnetic"}, "notes_on_the_results": {"notes": ["By Löwdin's projections, Al's p orbital along the axis of Vzz holds 0.93 electrons, and the two across it 0.86 each on average. These counts move charge from anions to cations, so they compare only between sites with like neighbours, and to about 0.03 electron. In our tests an imbalance of under 0.2 electron followed the gradient poorly.", "At Ta and V, a coarser mesh of k-points may change the gradient by up to a quarter, or by 0.04 × 10²¹ V/m² where it is small.", "Where the asymmetry is near 1, Vzz's sign and axis say little.", "The remaining notes are on the crystal's structure and ground state.", "Another structure of this formula, one built by analogy with a form of TaZnAl, in space group Amm2, lies 9 meV per atom below the crystal.", "Only some starts reach its moments, and DFT often gives such a metal moments that the real one lacks, so this one's may not be real."]}, "run_times": {"this_property": ["r²SCAN single point with electric field gradients, 2 runs (12 atoms, spin-polarised): 28 s (490 k-points) and 52 s (972 k-points) on 16 vCPUs (AMD EPYC).", "r²SCAN single point (12 atoms, 480 k-points, spin-polarised): 32 s on 16 vCPUs (AMD EPYC).", "Together these used 30 vCPU-minutes."]}}